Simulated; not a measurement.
{"formula": "La6RhZn", "space_group": "I4/mmm", "property": "Bader charges", "method": {"name": "r²SCAN, with Bader's analysis of the density", "program": "our DFT code", "known_error": "In our tests on over 100 crystals, our DFT code's and VASP's mean charges of an element differed by 0.01 e in the median, and by about 0.3 e at most, in perchlorates, where our DFT code's match a calculation with all the electrons."}, "notes": ["Sites are numbered by element in the order of the structure's list, and are given only where an element's atoms differ by 0.05 e or more.", "A Bader charge is not an oxidation state: in a salt it's usually smaller, and in an alloy it also counts how the atoms share the space.", "Our own script averages the atoms' charges, and gives any maximum of the density on a bond between two like atoms of a non-metal or metalloid to those atoms.", "Electrons between the atoms, as in an electride, count as an atom's unless the density has a maximum there.", "The remaining notes are on the crystal's structure and ground state.", "r²SCAN can give a metal moments that are too large, or that the real one lacks, and can choose the wrong order."], "structure": {"cell": {"a": 5.267, "c": 18.022}, "sites": [["La", "4e", 0, 0, 0.2535], ["La", "8g", 0, 0.5, 0.0978], ["Rh", "2a", 0, 0, 0], ["Zn", "2b", 0, 0, 0.5]], "relaxed_in": "r²SCAN", "starting_structure": "a calculated one from the Alexandria database"}, "values": {"mean_charges_e": {"La": 0.49, "Rh": -1.84, "Zn": -1.12}, "charges_of_unlike_sites_e": {"La1": -0.08, "La2": 0.78}, "mean_basin_volumes_Å3": {"La": 32.1, "Rh": 31.7, "Zn": 26.0}}, "ground_state": {"method": "r²SCAN", "program": "our DFT code", "energy_above_hull_meV_per_atom": 76, "magnetic_order": "antiferromagnetic"}, "run_times": {"this_property": ["Our DFT code, r²SCAN single point with Bader charges (16 atoms, 196 k-points, spin-polarised): 2.1 min on 16 vCPUs (AMD EPYC)."]}}